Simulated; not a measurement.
{"step": "CO2* → CO* + O*", "covered_by": "O*, 8 in the cell, or 7.5 a nm²", "face": "Rh(211)", "about": "Part of a network of reactions for the thermal atomic layer deposition of Rh on itself. The slab was cut from the crystal at rev-vdW-DF2's lattice (a = 3.811 Å), and is 8.4 Å thick, with its lowest 50% of atoms held. It has (111) terraces three atoms wide, between (100) steps. In rev-vdW-DF2's tests of this slab with Cl, CO and an adatom, a finer k-mesh than the energies' moved an energy of adsorption by up to 0.02 eV (1.3%), a wider cell (where the site was the same) by 0.006 eV (0.4%), and more held layers by 0.03 eV (1.7%), where the percentages are of those energies' mean size. The clean slab has no moment in rev-vdW-DF2, but r²SCAN+rVV10 has a magnetic state that is 2 meV an atom lower, which isn't used.", "method": "Plane-wave PAW DFT in our DFT code. rev-vdW-DF2 made the structures and vibrations, from starts that learned potentials proposed, and r²SCAN+rVV10, optB88-vdW and RPBE are single points on those structures. optB88-vdW is close kin to rev-vdW-DF2, so their agreement shows little. RPBE has no dispersion, so it binds large fragments too weakly, to the slab and to each other. A star marks what is adsorbed. Energies are electronic, with no zero-point energy unless they say so. PET-MAD ran with D3 dispersion. The slab is Rh72, with its lowest 36 atoms held, in a cell of 1.07 nm² by 25 Å, with a dipole correction. Its k-mesh is 2×2 shifted for structures and 3×3 for energies, which are extrapolated from a Gaussian smearing of 0.2 eV. Each energy had a search for lower electronic states. rev-vdW-DF2's also tested for a magnet, and the other methods have spin only where it found one. In a bond or a structure the slab's atoms are marked (s) and the layer's (l), and z is from the slab's highest atom under the layer alone. Atoms count as bonded within 1.22 times the sum of their covalent radii plus 0.1 Å, and hollows of different stacking aren't told apart. Wavenumbers are with the slab held still, so by the reduced mass the stretch of a bond to one of its atoms is too low, by up to about half where that atom is much the lighter. The layer is held still too, so the stretch of a heavy atom's bond to one of its light atoms can be several times too low. The layer's copies are spectators, and whatever the equation names is added to them. Every structure has that same count, which stay whole on the slab but are arranged anew, and its energy is taken against the layer alone, as its own search arranged it, which needn't be the lowest way. What is added can squeeze the spectators into the rest of a small cell, which can cost more than on a wide face at this coverage. Only a metal atom that is added, bare or in a complex, may bond to spectators, and not if one of its ligands is their like. Any other bond to one counts as another species, and so as another step. Whether such a layer would form, or last at a process's temperature, isn't tested here. Each reactant and product is at its lowest found, in a cell of its own with the whole layer.", "the_layer_alone_in_rev-vdW-DF2": {"copies_by_their_bonds": {"O to 3 Rh": 8}}, "search": "The learned potential PET-MAD began 18 scans and 40 guesses with the bonds half made, tried tops in 64 further arrangements of the spectators, and refined the lowest. DFT tried 2 of its lowest paths, and a lower one may exist. Moves between sites, of the spectators too, are taken to be faster than the step.", "known_errors": ["Against 15 barriers of small molecules on Ru, Rh, Ir and NiAl, derived from measurements (three are those of functionals that match molecular beams, one of them RPBE), the mean absolute error was 0.41 eV (46% of the mean size) in rev-vdW-DF2, 0.50 (55%) in r²SCAN+rVV10, 0.35 (39%) in optB88-vdW and 0.16 (18%) in RPBE. On average rev-vdW-DF2 put the 7 from the gas 0.56 eV (77%) too low, the 5 splittings on the surface 0.29 eV (31%) too low and the 3 recombinations 0.28 eV (22%) too high. In rev-vdW-DF2, 29 differences between them of over 0.2 eV (0.87 on average) were 58% off, and 86% had the right sign. So rev-vdW-DF2 missed our pass mark (0.2 eV and 25%, with differences under 50% off and 85% right in sign). RPBE met it. Trends between faces are barely tested. No measured case had a halogen, a precursor or a large ligand, or was on Mo or a silicide.", "That check is of clean faces. Among spectators only two values were checked, water's binding among O on Ru and CO's barrier to burning among O on Rh (with 0.44 of a layer, against the measured 0.5), and the mean absolute error was 0.18 eV (20% of the mean size) in rev-vdW-DF2, 0.33 (37%) in r²SCAN+rVV10, 0.18 (21%) in optB88-vdW and 0.27 (30%) in RPBE. These are too few for a pass.", "A lower arrangement may exist. A fragment that is no step's reactant has seldom had such a start.", "Of 161 random states and tops on covered faces, a search twice as long from another seed found one lower by over 0.1 eV for 29 (18%), by 1.12 eV at most, and only a higher one for 25. It found one for 1 of the 2 that had none.", "In 14 random cases with no spin in the narrower cells, VASP's r²SCAN+rVV10 gave the saddles' heights over their two ends within 0.008 eV of this program's on average (1.0% of their mean size), and 0.04 eV at worst."], "outcome": "The top is a saddle that was converged on DFT's forces, with a negative curvature along its mode. DFT relaxations from its two sides gave the structures before and after it. Those could stop at 0.05 eV/Å, so either may be a shelf and no true minimum.", "top_above_the_reactants_eV": {"covered": {"r²SCAN+rVV10": 1.02, "optB88-vdW": 1.22, "RPBE": 1.75}, "clean": {"rev-vdW-DF2": 0.61, "r²SCAN+rVV10": 0.68, "optB88-vdW": 0.59, "RPBE": 0.57}}, "top_above_the_free_molecule_eV": {"covered": {"r²SCAN+rVV10": 0.62, "optB88-vdW": 0.9, "RPBE": 1.8, "signs": "agree"}, "clean": {"rev-vdW-DF2": -0.08, "r²SCAN+rVV10": -0.37, "optB88-vdW": -0.02, "RPBE": 0.94}}, "top_above_the_products_eV": {"covered": {"r²SCAN+rVV10": 0.6, "optB88-vdW": 0.67}, "clean": {"rev-vdW-DF2": 1.23, "optB88-vdW": 1.29, "RPBE": 1.63}}, "reaction_energy_eV": {"covered": {"rev-vdW-DF2": 0.5, "r²SCAN+rVV10": 0.42, "optB88-vdW": 0.55, "RPBE": 0.89, "range": "0.47 eV, 80% of their mean size (0.13 eV without RPBE)", "signs": "agree"}, "clean": {"rev-vdW-DF2": -0.62, "r²SCAN+rVV10": -0.47, "optB88-vdW": -0.7, "RPBE": -1.05}}, "rise_of_the_top_from_the_clean_face_eV": {"r²SCAN+rVV10": 0.99, "optB88-vdW": 0.92, "RPBE": 0.86, "signs": "agree"}, "rates": {"about": "By transition-state theory, at kT/h over the highest in free energy of the top and the two sides, with no tunnelling, diffusion or count of equivalent paths. Where two fragments meet, a constant is per site, and is to be multiplied by both coverages. The adsorbate's atoms vibrate harmonically on a rigid slab, with imaginary modes and those under 50 cm⁻¹ raised to that, which understates the entropy of what is loosely bound. They leave out the layer's own vibrations and the entropy of its arrangements.", "°C": [200, 300, 400], "forward": {"rev-vdW-DF2_zero_point_change_to_the_top_eV": -0.06, "rev-vdW-DF2_prefactor_over_the_top_at_300_°C_per_s": "6.0e+10", "log10_rate_constant_per_s": {"rev-vdW-DF2": [-0.7, 1.3, 2.7], "r²SCAN+rVV10": [0.5, 2.3, 3.6], "optB88-vdW": [-1.5, 0.6, 2.1], "RPBE": [-7.1, -4.0, -1.8], "range": [7.6, 6.3, 5.4], "range_without_RPBE": [2.0, 1.7, 1.5]}}, "backward": {"rev-vdW-DF2_zero_point_change_to_the_top_eV": -0.02, "rev-vdW-DF2_prefactor_over_the_top_at_300_°C_per_s": "4.1e+12", "log10_rate_constant_per_s": {"rev-vdW-DF2": [5.9, 7.1, 8.0], "r²SCAN+rVV10": [6.3, 7.5, 8.2], "optB88-vdW": [5.7, 6.9, 7.8], "RPBE": [3.7, 5.2, 6.4], "range": [2.6, 2.3, 1.8], "range_without_RPBE": [0.6, 0.6, 0.4]}}, "from_the_gas": {"about": "Of an ideal gas that is trapped at every collision, and then either leaves or takes this step, on 15 sites a nm². It assumes a free way to where the path begins, which may be a ready hole in the layer, so the real chance may be orders of magnitude lower.", "collisions_per_site_and_s_at_10_Pa": [12000.0, 11000.0, 10000.0], "log10_chance_per_collision_if_the_way_in_is_free": {"rev-vdW-DF2": [-12.2, -10.5, -9.4], "r²SCAN+rVV10": [-9.7, -8.5, -7.6], "optB88-vdW": [-12.7, -10.9, -9.7], "RPBE": [-22.3, -18.9, -16.5], "range": [12.6, 10.4, 8.9], "range_without_RPBE": [3.0, 2.4, 2.1]}}}, "in_rev-vdW-DF2": {"apart": {"CO2*": "no bond to the slab", "CO*": "C to 2 Rh", "O*": "O to 3 Rh"}, "along_the_path": {"before": {"parting_C2–O3_Å": 1.26, "bonded": "C to 1 Rh; O to 1 Rh"}, "top": {"eV_against_the_top_on_the_structures_mesh": 0.0, "parting_C2–O3_Å": 1.75, "bonded": "C to 2 Rh; O to 2 Rh"}, "after": {"eV_against_the_top_on_the_structures_mesh": -0.81, "parting_C2–O3_Å": 3.24, "bonded": "C to 1 Rh; O to 2 Rh"}}, "at_the_top": {"bonds_to_the_slab_Å": {"C2–Rh(s)": [1.97, 2.48], "O3–Rh(s)": [1.96, 2.01]}, "own_bonds_Å": {"O1–C2": 1.17, "C2–O3": 1.75}, "bader_charge_e": -0.7, "bader_charges_e": {"O1": -1.07, "C2": 1.09, "O3": -0.72}, "work_function_eV": {"the_layer_alone": 5.71, "with_it": 6.2}, "wavenumbers_cm-1": "398i 88 171 270 329 411 446 604 1847", "to_the_nearest_spectators_Å": ["C2–O(l) 2.56", "C2–O(l) 3.30", "C2–O(l) 3.64"], "structure_Å": "O1 0.00 0.00 2.26; C2 -0.14 -0.35 1.15; O3 1.38 -0.84 0.42; Rh(s) 0.39 -2.47 -0.03; Rh(s) -1.63 -0.69 -0.09; Rh(s) 1.83 -0.65 -1.53; O(l) 0.47 1.87 0.03; O(l) -2.86 -2.14 0.58; O(l) -0.80 -3.88 0.57"}}, "notes": ["CO2* is bound differently on the clean face (O to 1 Rh; C to 3 Rh; O to 2 Rh), so the two faces' values are of unlike states."], "run_times": ["a search for a fragment's layers with the learned potential PET-MAD (97 atoms): 5,657 s on 16 vCPUs (AMD EPYC).", "anneals by molecular dynamics, and relaxations with a learned potential, and not DFT (80 atoms): 47 s on one shared H100.", "relaxations with a learned potential, and not DFT (80 atoms): 1 s on one shared H100.", "rev-vdW-DF2 relaxation of a slab in our DFT code, 5 runs (80 atoms): 79 to 134 s each on 16 vCPUs (AMD EPYC).", "rev-vdW-DF2 single point on a slab in our DFT code, with a search for lower electronic states, 3 runs (80 to 83 atoms): 40 to 751 s each on 16 vCPUs (AMD EPYC, Intel Xeon).", "a search for a fragment's poses with the learned potential PET-MAD (75 atoms): 389 s on 16 vCPUs (AMD EPYC).", "a search for a step's saddles with the learned potential PET-MAD, 2 runs (75 to 83 atoms): 442 to 1,618 s each on 16 vCPUs (AMD EPYC).", "a search for a fragment's poses among spectators with the learned potential PET-MAD (83 atoms): 484 s on 16 vCPUs (Intel Xeon).", "rev-vdW-DF2 search for a saddle and its ends in our DFT code, with the learned potential PET-MAD choosing the steps (83 atoms): 2,698 s on 16 vCPUs (Intel Xeon).", "r²SCAN+rVV10 single point on a slab in our DFT code, with a search for lower electronic states, 2 runs (80 to 83 atoms): 200 to 245 s each on 16 vCPUs (AMD EPYC).", "optB88-vdW single point on a slab in our DFT code, with a search for lower electronic states, 2 runs (80 to 83 atoms): 72 to 77 s each on 16 vCPUs (AMD EPYC, Intel Xeon).", "RPBE single point on a slab in our DFT code, with a search for lower electronic states, 2 runs (80 to 83 atoms): 46 to 76 s each on 16 vCPUs (AMD EPYC).", "rev-vdW-DF2 force constants of an adsorbate by finite differences in our DFT code (83 atoms): 961 s on 16 vCPUs (Intel Xeon)."]}